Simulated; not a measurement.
{"formula": "YAsO3", "space_group": "R-3", "property": "band gap", "method": {"name": "HSE06, without phonons or spin–orbit coupling, but for the values that name the coupling", "program": "dft", "known_error": "In our tests on crystals other than halides to which it gave 4 to 6 eV, HSE06 missed 14 measured band gaps by 0.4 eV on average, nearly always too narrow, and 28 edges of absorption by as much, either way."}, "notes": ["HSE06's band edges were sought on its k-mesh, at points where the ground state's bands lie at or near their edges, and where its own levels pointed to a narrower gap. So a place that symmetry doesn't fix is usually taken from those bands, and is only rough.", "Coordinates of k are in the reciprocal axes of the conventional cell."], "caution": "The crystal's structure or ground state is in some doubt; see the notes after the results.", "values": {"band_gap_eV": 5.63, "gap_type": "indirect", "valence_top_at": "near k = (0.43, −0.19, 0.19)", "conduction_bottom_at": "near k = (0.37, 0.11, 1.08)", "least_direct_gap_eV": 5.71, "least_direct_gap_at": "near k = (0.14, 0.47, 0.2)", "band_gap_with_spin_orbit_eV": 5.63}, "structure": {"cell": {"a": 6, "c": 16.098}, "sites": [["Y", "6c", 0, 0, 0.133], ["As", "6c", 0, 0, 0.3139], ["O", "18f", 0.0506, 0.4972, 0.4154]], "relaxed_in": "r²SCAN+rVV10", "starting_structure": "a calculated one from the Alexandria database"}, "ground_state": {"method": "r²SCAN+rVV10", "program": "dft", "energy_above_hull_meV_per_atom": 156, "band_gap_eV": 4.68, "magnetic_order": "none"}, "notes_on_the_results": {"notes": ["Spin–orbit coupling doesn't change the gap in r²SCAN on this structure, and so is taken not to change HSE06's.", "The remaining notes are on the crystal's structure and ground state.", "Another structure of this formula, one built by analogy with a form of LaAsO₃, in space group P2_1/m, lies 82 meV per atom below the crystal."]}, "run_times": {"this_property": ["HSE06 single point with band energies (10 atoms, 50 k-points, bands at 6 k-points): 15 s on 16 vCPUs (AMD EPYC).", "r²SCAN single point, 2 runs (10 atoms): 5 s (4×4×4 k-mesh) and 10 s (245 k-points) on 4 vCPUs (AMD EPYC).", "r²SCAN single point with band energies, 3 runs (10 atoms, 4×4×4 k-mesh): from 8 s (bands at 30 k-points) to 11 s (bands at 73 k-points) on 4 vCPUs (AMD EPYC), summing to 29 s.", "r²SCAN+SOC single point with band energies (10 atoms, 4×4×4 k-mesh, with a search for the band edges over many further k-points): 10 s on 16 vCPUs (AMD EPYC).", "Together these used 9.6 vCPU-minutes.", "Of these, the runs added for a study of the band edges with spin–orbit coupling (methods run: r²SCAN, r²SCAN+SOC) used 5.6 vCPU-minutes.", "A calculation may also rest on runs that weren't added for it."]}}